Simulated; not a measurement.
{"formula": "ZnAlF6", "space_group": "R-3", "property": "magnetocrystalline anisotropy and orbital moments", "method": {"name": "r²SCAN with spin–orbit coupling, by second variation with a local stand-in for r²SCAN's exchange–correlation kernel in the spins' response", "program": "dft", "known_error": "On 20 ferromagnetic metals in our tests, given their measured structures and orders, it had the measured easy direction for 15 and the anisotropy constant within a factor of two for 10, but another order can reverse its sign."}, "notes": ["These values belong to the calculated collinear order, which may well not be the real one, and another order would have others.", "The finest k-mesh has 3,584 points, with 60 empty bands and a smearing of 0.1 eV.", "The remaining notes are on the crystal's structure and ground state.", "Without a U, r²SCAN can turn an insulating oxide or halide with moments into a metal.", "r²SCAN can give a metal moments that are too large, or that the real one lacks, and can choose the wrong order."], "caution": "The crystal's structure or ground state is in some doubt; see the notes after the results.", "values": {"anisotropy_constant_MJ_per_m3": null}, "structure": {"cell": {"a": 4.836, "c": 13.038}, "sites": [["Zn", "3a", 0, 0, 0], ["Al", "3b", 0, 0, 0.5], ["F", "18f", 0.015, 0.3772, 0.2463]], "relaxed_in": "r²SCAN", "starting_structure": "a calculated one from the Alexandria database"}, "ground_state": {"method": "r²SCAN", "program": "dft", "energy_above_hull_meV_per_atom": 101, "magnetic_order": "ferromagnetic"}, "notes_on_the_results": {"notes": ["None of the figures below is given as a value, since it is an oxide or a halide that comes out as a metal, which is often false and then spoils the anisotropy.", "Spin–orbit coupling is added to the collinear state by second variation. In r²SCAN the spin moments within atomic spheres are Zn 0.23, F 0.13 μB. The net spin moment gives μ₀M = 0.13 T.", "The easy axis comes out as c. Spins at right angles to it, along a, cost 0.0171 meV per magnetic atom more, so K = 0.0310 MJ/m³, to within about 0.0019 from the k-points and their smearing.", "Orbital moments within atomic spheres, in second variation, with the spins along c and then along a, and positive where parallel to the atom's spin: Zn 0.020 and 0.021 μB.", "The remaining notes are on the crystal's structure and ground state.", "The Zn ions lie on a symmetry axis and, by a rough count from the net moment, may have their d level partly filled. Uniform strains that split it led to no clearly lower state, but no run started from a Jahn–Teller distortion that alternates from ion to ion. So r²SCAN could have missed a gap that needs such a distortion, or an order of the orbitals or charges."]}, "run_times": {"this_property": ["r²SCAN single point with force-theorem magnetic anisotropy, 2 runs (8 atoms, 448 k-points, spin-polarised): 16 s and 41 s (3,584-point k-mesh for the non-self-consistent bands) on 16 vCPUs (AMD EPYC).", "pymatgen, Ewald sums of magnetic dipoles: 1 s on 4 vCPUs (AMD EPYC).", "Together these used 15 vCPU-minutes."]}}